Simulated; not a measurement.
{"formula": "Mg2HgZnS4", "space_group": "I-42m", "property": "self-trapping of a carrier as a small polaron", "of": {"carrier": "hole"}, "method": {"name": "r²SCAN supercell at one k-point, searched from several distortions in PBEsol, with the carrier's self-interaction avoided by taking its energy from an orbital of the distorted, neutral cell and its forces from a run with a twentieth of it, and corrected for the cell's size", "program": "VASP 6.6.1, with our DFT code for the permittivities, and pydefect 0.10.1 for the correction", "known_error": "In 34 cases in oxides and halides, of which only three were free holes, it agreed with measurement on whether a carrier traps itself."}, "notes": ["A starting distortion around a single atom was calculated for S, and for no other element.", "The values leave out spin–orbit coupling.", "The remaining notes are on the crystal's structure and ground state.", "The gap in r²SCAN is typically 20 to 30% too narrow, by our tests."], "structure": {"cell": {"a": 5.691, "c": 11.155}, "sites": [["Mg", "4d", 0, 0.5, 0.25], ["Hg", "2a", 0, 0, 0], ["Zn", "2b", 0, 0, 0.5], ["S", "8i", 0.2326, 0.2326, 0.374]], "relaxed_in": "r²SCAN", "starting_structure": "a calculated one from the Alexandria database"}, "values": {"trapping_energy_eV": 0.0}, "ground_state": {"method": "r²SCAN", "program": "our DFT code", "energy_above_hull_meV_per_atom": 29, "magnetic_order": "none"}, "notes_on_the_results": {"notes": ["The supercell has 48 atoms, and its images lie 10.6 Å apart. In that cell, at one mean-value k-point, away from Γ, VASP relaxed three starting distortions with PBEsol, and then with r²SCAN the two lowest that stayed localised. In r²SCAN, at that k-point, the undistorted cell's highest filled orbital is 77% on S, 12% on Hg and 9% on Zn, counting only what lies within spheres about the atoms. The hole's level is the energy of the highest filled orbital of the distorted, neutral cell.", "A localised hole is only metastable, and costs 0.01 eV more than a free one at the valence-band top. So the trapping energy is given as 0, though that cost is within this method's error. Its level lies 0.78 eV above that edge, and the distortion costs 0.79 eV.", "60% of its orbital is on one S, with 12% on another S nearby. The first S's bond to Zn, of 2.34 Å, hardly changes, its 2 bonds to Mg, of 2.44 Å, lengthen by 0.05 Å, and its bond to Hg, of 2.57 Å, lengthens by 0.79 Å. The S moves 0.35 Å relative to those neighbours.", "These energies already include pydefect's correction for the cell's small size, mostly for the ions' polarisation beyond it. It lowers the hole's energy by 0.19 eV and deepens its level by 0.35 eV, but those parts depend on the supercell, and only the totals belong to the crystal. The correction uses a high-frequency permittivity of 4.8 to 5.2 by axis, and a static permittivity of 9.2 to 9.3 by axis."]}, "run_times": {"this_property": ["Our DFT code, r²SCAN single point (8 atoms, 75 k-points): 4 s on 4 vCPUs (AMD EPYC).", "Our DFT code, r²SCAN DFPT Γ-point phonons, permittivity and Born charges with their ground state (8 atoms, 75 k-points, further k-points of its own for the field's response): 23 s on 16 vCPUs (AMD EPYC).", "pydefect, finite-size charge corrections, 5 runs: 3 to 5 s each on 4 vCPUs (AMD EPYC), summing to 22 s."]}}